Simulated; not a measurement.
{"formula": "CdAl4As4Se", "space_group": "R3m", "property": "electronic permittivity and Born charges", "method": {"name": "HSE06 perturbation theory, with the ions held, on the structure from r²SCAN", "program": "dft", "known_error": "In our tests of HSE06 on 19 crystals without moments, the electronic permittivity was typically 2% from the measured one, and at worst 35% too low."}, "notes": ["Those differ slightly, which adds to the error of any difference between the runs, and can by itself fail a check.", "The indices and the reflectance, at normal incidence, hold well below the gap and above the vibrations, and the polarisability is by Clausius and Mossotti's relation. A single permittivity is a mean over directions, and the single index and the reflectance follow from the mean electronic permittivity. The principal indices are listed lowest first, and the birefringence is their spread.", "Tensors have x along a and y in the plane of a and b, and a Born tensor is that of the atom at its site's listed position, with a row for each direction of the field. An element's sites are numbered in the structure's order.", "The structure's stability wasn't tested in HSE06.", "The remaining notes are on the crystal's structure and ground state.", "The gap in r²SCAN is typically 20 to 30% too narrow, by our tests."], "caution": "Some of these results are doubtful; see the notes after them.", "values": {"electronic_permittivity": 7.81, "refractive_index": 2.8, "principal_refractive_indices": [2.783, 2.783, 2.82], "birefringence": 0.038, "reflectance_below_the_gap": 0.224, "electronic_polarisability_Å3_per_formula_unit": 39.5, "electronic_permittivity_tensor": [[7.74, 0, 0], [0, 7.74, 0], [0, 0, 7.95]], "born_charges_e": [{"site": "Cd", "mean": 2.11, "tensor": [[1.96, 0, 0], [0, 1.96, 0], [0, 0, 2.4]]}, {"site": "Al1", "mean": 2.15, "tensor": [[2.18, 0, 0], [0, 2.18, 0], [0, 0, 2.11]]}, {"site": "Al2", "mean": 2.11, "tensor": [[2.2, 0, 0], [0, 2.2, 0], [0, 0, 1.92]]}, {"site": "Al3", "mean": 2.41, "tensor": [[2.25, 0, 0], [0, 2.25, 0], [0, 0, 2.72]]}, {"site": "Al4", "mean": 2.16, "tensor": [[2.19, 0, 0], [0, 2.19, 0], [0, 0, 2.11]]}, {"site": "As1", "mean": -2.05, "tensor": [[-2.24, 0, 0], [0, -2.24, 0], [0, 0, -1.66]]}, {"site": "As2", "mean": -2.17, "tensor": [[-2.23, 0, 0], [0, -2.23, 0], [0, 0, -2.05]]}, {"site": "As3", "mean": -2.16, "tensor": [[-2.2, 0, 0], [0, -2.2, 0], [0, 0, -2.09]]}, {"site": "As4", "mean": -2.16, "tensor": [[-2.18, 0, 0], [0, -2.18, 0], [0, 0, -2.11]]}, {"site": "Se", "mean": -2.4, "tensor": [[-1.93, 0, 0], [0, -1.93, 0], [0, 0, -3.34]]}]}, "structure": {"cell": {"a": 4.05, "c": 50.354}, "sites": [["Cd", "3a", 0, 0, 0], ["Al", "3a", 0, 0, 0.1964], ["Al", "3a", 0, 0, 0.4], ["Al", "3a", 0, 0, 0.5944], ["Al", "3a", 0, 0, 0.7982], ["As", "3a", 0, 0, 0.0512], ["As", "3a", 0, 0, 0.2455], ["As", "3a", 0, 0, 0.4491], ["As", "3a", 0, 0, 0.8473], ["Se", "3a", 0, 0, 0.642]], "relaxed_in": "r²SCAN", "starting_structure": "a calculated one, made by putting other elements into a structure from the Materials Project or the Crystallography Open Database and relaxing it with the learned potential PET-OMat"}, "ground_state": {"method": "r²SCAN", "program": "dft", "energy_above_hull_meV_per_atom": 11, "magnetic_order": "none"}, "notes_on_the_results": {"notes": ["The field's k-mesh was a little too coarse. So HSE06's response is corrected by two thirds of the change that r²SCAN shows from that mesh to a converged one, since HSE06's electronic permittivity changed by about that share in our tests. Uncorrected, the mean electronic permittivity is 7.78."]}, "run_times": {"this_property": ["HSE06 single point (10 atoms, 25 k-points): 8 s on 16 vCPUs (AMD EPYC).", "HSE06 DFPT permittivity and Born charges with their ground state (10 atoms, 25 k-points): 6.0 min on 16 vCPUs (AMD EPYC).", "HSE06 DFPT permittivity and Born charges with their ground state (10 atoms, 100 k-points): 17 min on 32 vCPUs (AMD EPYC).", "r²SCAN DFPT permittivity and Born charges with their ground state (10 atoms, 25 k-points): 81 s on 4 vCPUs (AMD EPYC).", "r²SCAN DFPT permittivity and Born charges with their ground state (10 atoms, 100 k-points): 1.7 min on 16 vCPUs (AMD EPYC).", "r²SCAN DFPT permittivity and Born charges with their ground state (10 atoms, 100 k-points, 675-point k-mesh for the density and further k-points of its own for the field's response): 51 s on 16 vCPUs (AMD EPYC).", "Together these used 11 vCPU-hours."]}}